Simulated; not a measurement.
{"formula": "Sr2Zr7O16", "space_group": "R-3", "property": "surface energy and band edges", "of": {"face": "(1 1 -2 3)", "termination": "2 O, with 3 O at 0.11 Å beneath it as cut"}, "method": {"name": "r²SCAN on a slab, with HSE06 for the band edges that are marked so", "program": "dft", "known_error": "In our tests on ten faces, ionisation energies were on average 0.4 eV off in HSE06 and 0.8 in r²SCAN, and up to 1.1 and 1.7 too low (MgO), and seven faces' affinities 0.3 and 0.4 eV off on average, and up to 0.9 and 1.2; the surface energy is untested."}, "notes": ["The cut breaks 11.4 Zr–O (2.08 to 2.30 Å) and 3.8 Sr–O (2.58 to 2.62 Å) bonds per nm², for the two new faces together.", "The slab is bare and stoichiometric. A learned potential (PET-OMat) chose its cut and starting positions, from which r²SCAN relaxed it, with its middle held. A reconstruction may have been missed.", "The remaining notes are on the crystal's structure and ground state.", "The gap in r²SCAN is typically 20 to 30% too narrow, by our tests."], "structure": {"cell": {"a": 6.417, "c": 26.833}, "sites": [["Sr", "6c", 0, 0, 0.3335], ["Zr", "3a", 0, 0, 0], ["Zr", "18f", 0.0015, 0.3715, 0.885], ["O", "6c", 0, 0, 0.2367], ["O", "6c", 0, 0, 0.4283], ["O", "18f", 0.0057, 0.2802, 0.9577], ["O", "18f", 0.0135, 0.2898, 0.1367]], "relaxed_in": "r²SCAN", "starting_structure": "a calculated one from the Materials Project", "slab": {"atoms": 150, "thickness_A": 18.1, "surface_cell": {"a": 9.68, "b": 11.11, "gamma": 79.0}}}, "values": {"surface_energy_J_per_m2": 0.95, "ionisation_energy_eV": 6.63, "electron_affinity_eV": 2.05, "ionisation_energy_hse06_eV": 7.33, "electron_affinity_hse06_eV": 1.66, "gap_at_face_eV": 4.58, "tensile_surface_stress_averaged_over_directions_N_per_m": 3.6, "outer_atoms_move_out_from_slab_middle_A": {"O": 0.04}}, "ground_state": {"method": "r²SCAN", "program": "dft", "energy_above_hull_meV_per_atom": 0, "magnetic_order": "none"}, "run_times": {"this_property": ["The learned potential PET-OMat, first guess at the structure, which DFT may not use (25 atoms): 15 s on 4 vCPUs (AMD EPYC).", "The learned potential PET-OMat, screening and relaxations of candidate slabs, 4 runs: from 2.5 min (at most 128 atoms, 1 face) to 14 min (at most 128 atoms, 13 faces) on 16 vCPUs, summing to 22 min.", "r²SCAN relaxation in a fixed cell (100 atoms, 4 k-points, cell with vacuum, 5 steps): 5 s on one H100 GPU.", "r²SCAN relaxation in a fixed cell, 7 runs (cell with vacuum): from 29 s (75 atoms, 6 k-points, 7 steps) to 3.1 min (150 atoms, 6 k-points, 5 steps) on 16 vCPUs, summing to 12 min.", "r²SCAN single point, 14 runs: from 7 s (50 atoms, 4 k-points, cell with vacuum) to 3.5 min (150 atoms, 6 k-points, cell with vacuum) on 16 vCPUs, summing to 13 min.", "r²SCAN single point, 2 runs (25 atoms): 8 s (48 k-points) and 31 s (60 k-points) on 4 vCPUs.", "r²SCAN single point with band energies, 4 runs (cell with vacuum): from 1.8 min to 4.9 min (both of those: 150 atoms, 6 k-points, bands at 14 k-points) on 16 vCPUs, summing to 11 min.", "r²SCAN single point with band energies (25 atoms, 25 k-points, bands at 1 k-point): 10 s on 4 vCPUs (Intel Xeon).", "HSE06 single point with band energies (25 atoms, 25 k-points, bands at 3 k-points): 17 s on 16 vCPUs (AMD EPYC).", "HSE06 single point, 4 runs (cell with vacuum): from 34 s (50 atoms, 4 k-points) to 4.7 min (100 atoms, 4 k-points) on 16 vCPUs, summing to 11 min.", "Together these used 19 vCPU-hours and 5 s of an H100.", "These runs were for 4 cuts of its faces together."]}}